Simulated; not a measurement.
{"formula": "Ag2FeNpO6", "space_group": "C2/m", "property": "electric field gradients and quadrupole couplings", "method": {"name": "r²SCAN+U (U = 2.5 eV on Fe and 1 eV on Np)", "program": "dft", "known_error": "In our tests on 74 crystals, none a known magnet or with a U, 83 quadrupole couplings lay typically 10% from the measured ones, but small ones can be far off, and in four salts with nearly degenerate d orbitals Fe's Mössbauer splittings were mostly 1.6 to 3 times too large."}, "notes": ["The gradients are for atoms at rest. Vzz is the tensor's principal value of largest size. A coupling is the size of eQVzz/h, for the isotope's tabulated quadrupole moment Q (Stone, IAEA, INDC(NDS)-0833, 2021). A site's number counts its element's sites in the structure's order.", "Spin–orbit coupling is left out, which can move the gradients at and beside Np. In our tests it moved some heavy elements' by next to nothing, and Bi's in Bi₂Se₃ by over half.", "The gradients are those of the magnetic state, whose order, uneven filling of the orbitals or slight distortion can give a site a gradient or an asymmetry that the structure's symmetry forbids. Where it makes a site's atoms differ, the largest is given. An NQR line leaves out the hyperfine field of that order, which would split it.", "The remaining notes are on the crystal's structure and ground state.", "In our tests on oxides, the gap in r²SCAN with a U missed measured ones by 0.5 eV on average, and was about as often too wide as too narrow.", "With spin–orbit coupling a gap in r²SCAN+U is usually too narrow, so it needn't be nearer the real one than the gap without.", "r²SCAN+U can choose the wrong magnetic order, or give one to a crystal that really has none."], "caution": "Some of these results are doubtful; see the notes after them.", "structure": {"cell": {"a": 9.585, "b": 5.681, "c": 5.534, "beta": 125.16}, "sites": [["Ag", "4i", 0.2483, 0, 0.7577], ["Fe", "2a", 0, 0, 0], ["Np", "2d", 0, 0.5, 0.5], ["O", "4i", 0.2496, 0, 0.3434], ["O", "8j", 0.0485, 0.248, 0.7995]], "relaxed_in": "r²SCAN+U (U = 2.5 eV on Fe and 1 eV on Np)", "starting_structure": "a calculated one from the Alexandria database"}, "values": {"sites": {"Ag": {"Vzz_1e21_V_per_m2": -3.81, "asymmetry": 0.34}, "Fe": {"Vzz_1e21_V_per_m2": 0.48, "asymmetry": 0.66}, "Np": {"Vzz_1e21_V_per_m2": null}, "O1": {"Vzz_1e21_V_per_m2": -3.54, "asymmetry": 0.97, "isotope": "17O", "quadrupole_coupling_size_MHz": 2.19, "highest_NQR_line_MHz": 0.582}, "O2": {"Vzz_1e21_V_per_m2": 3.67, "asymmetry": 0.17, "Vzz_axis": "towards a neighbouring Np", "isotope": "17O", "quadrupole_coupling_size_MHz": 2.27, "highest_NQR_line_MHz": 0.677}}}, "ground_state": {"method": "r²SCAN+U", "program": "dft", "energy_above_hull_meV_per_atom": 82, "magnetic_order": "antiferromagnetic"}, "notes_on_the_results": {"notes": ["In 10²¹ V/m², Vzz comes out as +2.75 (asymmetry 0.89) at Np. That isn't given as a value, since the f shell may be partly filled, and this calculation can't be relied on for which of its orbitals are filled.", "By Löwdin's projections, O1's p orbital along the axis of Vzz holds 1.67 electrons, and the two across it 1.59 each on average; O2's p orbital along the axis of Vzz holds 1.54 electrons, and the two across it 1.66 each on average. These counts move charge from anions to cations, so they compare only between sites with like neighbours, and to about 0.03 electron. In our tests an imbalance of under 0.2 electron followed the gradient poorly.", "Where the asymmetry is near 1, Vzz's sign and axis say little."]}, "run_times": {"this_property": ["r²SCAN+U single point with electric field gradients (20 atoms, 150 k-points, spin-polarised): 48 s on 16 vCPUs (Intel Xeon).", "r²SCAN+U single point (20 atoms, 150 k-points, spin-polarised): 70 s on 16 vCPUs (Intel Xeon).", "Together these used 31 vCPU-minutes."]}}